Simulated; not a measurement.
{"formula": "Al0.867Ru0.133P", "space_group": "F-43m", "property": "random alloy", "of": {"alloy": "Al1-xRuxP", "x": 0.133}, "method": {"name": "r²SCAN on a special quasirandom cell of 60 atoms, at 0 K and without the entropy of mixing; the gap is HSE06's without spin–orbit coupling, from that cell's highest filled level to its lowest empty one", "program": "The DFT code, and icet 4.0 for the arrangement", "known_error": "In our tests on 13 compounds of Ru, Rh or Os without moments, to which it gave under 2.3 eV, HSE06's gap was always wider than the measured one, by 0.35 eV on average."}, "notes": ["The gap is that of one small arrangement, whose outermost levels may lie on a few atoms, so it can differ in a larger cell.", "Al and Ru differ by an odd number of valence electrons. The cell has no spin and no defect to compensate that, where a real alloy may trap or compensate its carriers.", "The cell holds only 4 Ru atoms, so it is a rough stand-in for a random alloy.", "The distances are means over each shared site's 4 nearest atoms.", "The formation energy is relative to fcc Al, hcp Ru and black P (measured enthalpies usually start from red P or else from white P, which lies higher)."], "values": {"band_gap_eV": 0.49, "mixing_energy_meV_per_atom": 98.8, "interaction_parameter_eV_per_shared_site": 1.709, "formation_energy_eV_per_atom": -0.598, "density_g_per_cm3": 2.78, "volume_Å3_per_atom": 20.22, "volume_above_vegards_law_percent": 0.5, "mean_nearest_neighbour_distances_Å": {"Al–P": 2.37, "Ru–P": 2.28}}, "structure": {"cell": {"a": 5.449}, "sites": [[{"Al": 0.867, "Ru": 0.133}, "4a", 0, 0, 0], ["P", "4c", 0.25, 0.25, 0.25]], "relaxed_in": "r²SCAN", "starting_structure": "one between the relaxed AlP and RuP, both begun in the structure of AlP, which is a measured one from the Crystallography Open Database"}, "ground_state": {"method": "r²SCAN", "program": "dft", "energy_above_hull_meV_per_atom": 140}, "notes_on_the_results": {"notes": ["Among measured and predicted phases the hull is of AlP (F-43m), RuP2 (Pnnm) and Ru2Al3 (I4/mmm), and lies 41 meV per atom below the end members in this structure, from which the mixing energy is taken.", "Neither end member was found to have moments, and the cell was calculated without spin. Another cell, which was started with parallel spins on Ru, gave a mixing energy of 98.8 meV per atom, at x = 0.133.", "The structure is the supercell's average, in AlP's symmetry, and the atoms lie up to 0.22 Å from its sites. A learned potential took the relaxation's first steps, and DFT finished it."]}, "run_times": {"this_property": ["The learned potential PET-MAD, first guess at the structure, which DFT may not use, 2 runs (2 atoms): 13 to 14 s each on 4 vCPUs (AMD EPYC).", "r²SCAN single point, 2 runs (2 atoms): 3 s (6×6×6 k-mesh, spin-polarised) and 4 s (1,024 k-points) on 4 vCPUs (Intel Xeon).", "r²SCAN relaxation (2 atoms, 6×6×6 k-mesh, 4 steps): 3 s on 4 vCPUs (Intel Xeon).", "r²SCAN single point with band energies, 4 runs (2 atoms, 6×6×6 k-mesh): from 3 s (bands at 27 k-points) to 4 s (bands at 68 k-points) on 4 vCPUs (Intel Xeon), summing to 13 s.", "r²SCAN single point, 5 runs (2 atoms): from 5 s (7×7×7 k-mesh, spin-polarised) to 7 s (12×12×12 k-mesh, spin-polarised, light settings) on 4 vCPUs (AMD EPYC), summing to 27 s.", "r²SCAN single point, 2 runs (60 atoms, 96 k-points): 92 s to 1.7 min each on 16 vCPUs (AMD EPYC).", "r²SCAN relaxation, 5 runs (2 atoms): from 5 s (1,024 k-points, 2 steps) to 11 s (18×18×18 k-mesh, 4 steps) on 4 vCPUs (AMD EPYC), summing to 45 s.", "r²SCAN relaxation, 3 runs (60 atoms, 36 k-points): from 75 s (5 steps) to 3.5 min (spin-polarised, 6 steps) on 16 vCPUs (AMD EPYC), summing to 8.2 min.", "r²SCAN single point with band energies (2 atoms, 11×11×11 k-mesh, bands at 199 k-points): 7 s on 4 vCPUs (AMD EPYC).", "r²SCAN single point with band energies, 3 runs (60 atoms, 3×3×3 k-mesh): from 66 s (bands at 30 k-points) to 2.5 min (bands at 93 k-points) on 16 vCPUs, summing to 5.3 min.", "The learned potential PET-OMat, relaxations of the shaken end members, with the choice of their supercell (60 atoms): 31 s on 4 vCPUs (AMD EPYC).", "icet and the learned potential PET-OMat, search for a special quasirandom structure, and its relaxation to start DFT from (60 atoms): 45 s on 4 vCPUs (AMD EPYC).", "r²SCAN relaxation, unconverged, 2 runs (60 atoms, 36 k-points, 6 steps): 84 s and 7.4 min (spin-polarised) on 16 vCPUs (AMD EPYC).", "HSE06 single point with band energies, 4 runs (60 atoms, 8 k-points): from 97 s (bands at 5 k-points) to 3.3 min (bands at 15 k-points) on 32 vCPUs, summing to 10 min.", "Together these used 13 vCPU-hours.", "Its runs, timed or not, include those on its pure end members."]}}